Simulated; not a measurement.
{"formula": "Zn4TeSe3", "space_group": "R3m", "property": "surface energy and band edges", "of": {"face": "(1 1 -2 3)", "terminations": ["Se, with Zn at 0.12 Å, Se at 0.49 Å, Zn at 0.60 Å and Se at 0.97 Å beneath it as cut", "Zn, with Te at 0.16 Å beneath it as cut"]}, "method": {"name": "r²SCAN+rVV10 on a slab", "program": "dft"}, "notes": ["The cut breaks 7.4 Zn–Se (2.43 to 2.47 Å) and 2.1 Zn–Te (2.56 Å) bonds per nm², for the two new faces together.", "The slab's two sides differ, so its energy and stress are their means, and any pair of numbers is in the order of the terminations.", "The slab is bare and stoichiometric. A learned potential (PET-OMat) chose its cut.", "The values leave out spin–orbit coupling.", "The remaining notes are on the crystal's structure and ground state.", "Without spin–orbit coupling, a narrow gap in r²SCAN+rVV10 of a compound of Sb, Te, Hg or Tl can be too wide as well as too narrow.", "With spin–orbit coupling a gap in r²SCAN+rVV10 is usually too narrow, so it needn't be nearer the real one than the gap without."], "caution": "Some of these results are doubtful; see the notes after them.", "structure": {"cell": {"a": 4.07, "c": 39.843}, "sites": [["Zn", "3a", 0, 0, 0], ["Zn", "3a", 0, 0, 0.2418], ["Zn", "3a", 0, 0, 0.4943], ["Zn", "3a", 0, 0, 0.7469], ["Te", "3a", 0, 0, 0.3077], ["Se", "3a", 0, 0, 0.061], ["Se", "3a", 0, 0, 0.5557], ["Se", "3a", 0, 0, 0.8083]], "relaxed_in": "r²SCAN+rVV10", "starting_structure": "a calculated one from the Alexandria database", "slab": {"atoms": 72, "thickness_A": 18.1, "surface_cell": {"a": 7.05, "b": 13.49, "gamma": 95.0}}}, "values": {"mean_surface_energy_J_per_m2": null, "ionisation_energy_eV": null, "electron_affinity_eV": null}, "ground_state": {"method": "r²SCAN+rVV10", "program": "dft", "energy_above_hull_meV_per_atom": 23, "magnetic_order": "none"}, "notes_on_the_results": {"notes": ["As cut, the slab has an electric field inside, from a polar cut or from charge that passes between its sides, and it wasn't relaxed. Another termination of this face needn't have one. Such a field tilts a slab's levels, and makes its energy depend on its thickness. So its figures are unreliable, and none is given as a value."], "on_the_method": {"known_error": "None applies, since it gives no value."}}, "run_times": {"this_property": ["The learned potential PET-OMat, first guess at the structure, which DFT may not use (8 atoms): 8 s on 4 vCPUs (AMD EPYC).", "The learned potential PET-OMat, screening and relaxations of candidate slabs, 4 runs (at most 128 atoms): from 53 s (1 face) to 3.3 min (13 faces) on 16 vCPUs (AMD EPYC), summing to 6.6 min.", "r²SCAN+rVV10 relaxation in a fixed cell, 2 runs (48 atoms, cell with vacuum, 4 steps): 4 s (6 k-points) and 5 s (4 k-points) on one H100 GPU.", "r²SCAN+rVV10 relaxation in a fixed cell, 2 runs (72 atoms, cell with vacuum): 59 s (4 k-points, 4 steps) and 96 s (6 k-points, 5 steps) on 16 vCPUs (AMD EPYC).", "r²SCAN+rVV10 single point, 6 runs: from 10 s (8 atoms, 72 k-points) to 87 s (48 atoms, 6 k-points, cell with vacuum) on 4 vCPUs, summing to 3.1 min.", "r²SCAN+rVV10 single point, 15 runs: from 18 s (48 atoms, 3 k-points, cell with vacuum) to 6.2 min (72 atoms, 40 k-points, cell with vacuum) on 16 vCPUs, summing to 29 min.", "r²SCAN+rVV10 single point with band energies, 2 runs (72 atoms, cell with vacuum): 2.2 min (5 k-points, bands at 15 k-points) and 2.7 min (6 k-points, bands at 17 k-points) on 16 vCPUs (AMD EPYC).", "r²SCAN+rVV10 single point with band energies, 2 runs (8 atoms, bands at 1 k-point): 9 s (49 k-points) and 10 s (100 k-points) on 4 vCPUs (AMD EPYC).", "HSE06 single point (8 atoms, 100 k-points): 15 s on 16 vCPUs (AMD EPYC).", "HSE06 single point, 2 runs (48 atoms, cell with vacuum): 8.2 min (2 k-points) and 20 min (3 k-points) on 16 vCPUs (AMD EPYC).", "Together these used 19 vCPU-hours and 9 s of an H100.", "These runs were for 6 cuts of its faces together."]}}